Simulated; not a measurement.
{"series": "The ions of HfClₙ(OMe), in the gas", "what_changes": "the number of Cl ligands, n", "about": "These values are gathered from the members' own records, and the series may have further members that aren't given here. A pair of members is compared in the methods that have both. The methods disagree on it if two put it in opposite orders, each by more than any stated margin, and it's otherwise too close to tell if one is within that margin. Signs are counted likewise. A percentage is null where the mean size is within the margin. Agreement between methods doesn't show that they're right.", "quantities": [{"quantity": "the vertical ionisation energy, in eV", "methods_and_checks": ["Single points in PySCF, in a triple-zeta basis with diffuse functions (quadruple zeta for CCSD(T)), on ωB97X-D3(BJ) structures, with a shared spin–orbit shift and, unless the value is vertical, zero-point energy. A member may never have been made. The check that follows covers only the members that are marked as within it. On 24 measured vertical ionisation energies of transition metals' compounds (d⁰ and d¹⁰ halides and oxides, metallocenes and two carbonyls), ωB97M-V is off by a mean of 0.22 eV (2.3%), which passes the limit of 5% that was set beforehand, as do its trends."], "members": [{"member": "Hf(OMe)", "note": "In ωB97M-V, Hf(OMe)⁺ at the neutral's structure is a mixture of spins (⟨S²⟩ is 0.19, against 0.00 for a pure singlet), and no energy is corrected for that.", "ωB97M-V": 6.27, "PBE0-D3(BJ)": 6.27, "r²SCAN-D4": 6.22, "B2GP-PLYP-D3(BJ)": 6.24, "CCSD(T)": 6.29}, {"member": "HfCl(OMe)", "ωB97M-V": 7.53, "PBE0-D3(BJ)": 7.25, "r²SCAN-D4": 7.33, "B2GP-PLYP-D3(BJ)": 7.34, "CCSD(T)": 7.5}, {"member": "HfCl2(OMe)", "ωB97M-V": 7.38, "PBE0-D3(BJ)": 7.41, "r²SCAN-D4": 7.46, "B2GP-PLYP-D3(BJ)": 7.34, "CCSD(T)": 7.36}, {"member": "HfCl3(OMe)", "ωB97M-V": 11.33, "PBE0-D3(BJ)": 10.83, "r²SCAN-D4": 10.47, "B2GP-PLYP-D3(BJ)": 11.46, "CCSD(T)": 11.49}], "agreement": {"margin": 0.05, "all methods": {"on_each_member's_sign": {"agree": 4, "disagree": 0}, "on_each_pair's_order": {"agree": 5, "disagree": 1}}, "PBE0-D3(BJ) against ωB97M-V": {"on_each_member's_sign": {"agree": 4, "disagree": 0}, "on_each_pair's_order": {"agree": 5, "disagree": 1}, "mean_difference": -0.188, "mean_absolute_difference_as_percent_of_the_mean_size": 2.5, "mean_absolute_difference_in_changes_between_members_as_percent_of_their_mean_size": 12.2}, "r²SCAN-D4 against ωB97M-V": {"on_each_member's_sign": {"agree": 4, "disagree": 0}, "on_each_pair's_order": {"agree": 5, "disagree": 1}, "mean_difference": -0.257, "mean_absolute_difference_as_percent_of_the_mean_size": 3.7, "mean_absolute_difference_in_changes_between_members_as_percent_of_their_mean_size": 19.4}, "B2GP-PLYP-D3(BJ) against ωB97M-V": {"on_each_member's_sign": {"agree": 4, "disagree": 0}, "on_each_pair's_order": {"agree": 5, "disagree": 0, "too_close_to_tell": 1}, "mean_difference": -0.0325, "mean_absolute_difference_as_percent_of_the_mean_size": 1.2, "mean_absolute_difference_in_changes_between_members_as_percent_of_their_mean_size": 6.3}, "CCSD(T) against ωB97M-V": {"on_each_member's_sign": {"agree": 4, "disagree": 0}, "on_each_pair's_order": {"agree": 6, "disagree": 0}, "mean_difference": 0.0325, "mean_absolute_difference_as_percent_of_the_mean_size": 0.7, "mean_absolute_difference_in_changes_between_members_as_percent_of_their_mean_size": 4.0}}}, {"quantity": "the adiabatic ionisation energy, in eV", "methods_and_checks": ["Single points in PySCF, in a triple-zeta basis with diffuse functions (quadruple zeta for CCSD(T)), on ωB97X-D3(BJ) structures, with a shared spin–orbit shift and, unless the value is vertical, zero-point energy. A member may never have been made. Each ion has the lowest form that any start reached. Other isomers weren't searched for, and may lie lower. The check that follows covers only the members that are marked as within it. On 23 measured adiabatic ionisation energies of transition metals' compounds (small oxides, carbonyls, Cp compounds and three monofluorides), ωB97M-V is off by a mean of 0.22 eV (2.9%), which passes the limit of 5% that was set beforehand, as do its trends."], "members": [{"member": "Hf(OMe)", "note": "In the reference determinant of CCSD(T), Hf(OMe)⁺ is a mixture of spins (⟨S²⟩ is 0.44, against 0.00 for a pure singlet), which makes CCSD(T) less sure.", "ωB97M-V": 6.11, "PBE0-D3(BJ)": 6.13, "r²SCAN-D4": 6.1, "B2GP-PLYP-D3(BJ)": 6.03, "CCSD(T)": 6.15}, {"member": "HfCl(OMe)", "ωB97M-V": 6.97, "PBE0-D3(BJ)": 6.63, "r²SCAN-D4": 6.6, "B2GP-PLYP-D3(BJ)": 6.82, "CCSD(T)": 7.01}, {"member": "HfCl2(OMe)", "ωB97M-V": 7.12, "PBE0-D3(BJ)": 7.11, "r²SCAN-D4": 7.13, "B2GP-PLYP-D3(BJ)": 7.09, "CCSD(T)": 7.14}, {"member": "HfCl3(OMe)", "ωB97M-V": 10.61, "PBE0-D3(BJ)": 10.44, "r²SCAN-D4": 10.33, "B2GP-PLYP-D3(BJ)": 10.74, "CCSD(T)": 10.81}], "agreement": {"margin": 0.05, "all methods": {"on_each_member's_sign": {"agree": 4, "disagree": 0}, "on_each_pair's_order": {"agree": 6, "disagree": 0}}, "PBE0-D3(BJ) against ωB97M-V": {"on_each_member's_sign": {"agree": 4, "disagree": 0}, "on_each_pair's_order": {"agree": 6, "disagree": 0}, "mean_difference": -0.125, "mean_absolute_difference_as_percent_of_the_mean_size": 1.8, "mean_absolute_difference_in_changes_between_members_as_percent_of_their_mean_size": 9.1}, "r²SCAN-D4 against ωB97M-V": {"on_each_member's_sign": {"agree": 4, "disagree": 0}, "on_each_pair's_order": {"agree": 6, "disagree": 0}, "mean_difference": -0.163, "mean_absolute_difference_as_percent_of_the_mean_size": 2.2, "mean_absolute_difference_in_changes_between_members_as_percent_of_their_mean_size": 10.3}, "B2GP-PLYP-D3(BJ) against ωB97M-V": {"on_each_member's_sign": {"agree": 4, "disagree": 0}, "on_each_pair's_order": {"agree": 6, "disagree": 0}, "mean_difference": -0.0325, "mean_absolute_difference_as_percent_of_the_mean_size": 1.3, "mean_absolute_difference_in_changes_between_members_as_percent_of_their_mean_size": 6.5}, "CCSD(T) against ωB97M-V": {"on_each_member's_sign": {"agree": 4, "disagree": 0}, "on_each_pair's_order": {"agree": 6, "disagree": 0}, "mean_difference": 0.075, "mean_absolute_difference_as_percent_of_the_mean_size": 1.0, "mean_absolute_difference_in_changes_between_members_as_percent_of_their_mean_size": 4.0}}}, {"quantity": "the adiabatic electron affinity, in eV", "methods_and_checks": ["Single points in PySCF, in a triple-zeta basis with diffuse functions (quadruple zeta for CCSD(T)), on ωB97X-D3(BJ) structures, with a shared spin–orbit shift and, unless the value is vertical, zero-point energy. A member may never have been made. Each ion has the lowest form that any start reached. Other isomers weren't searched for, and may lie lower. The check that follows covers only the members that are marked as within it. On 36 measured adiabatic electron affinities of transition metals' compounds (mostly oxides and carbonyls, with only two halides), ωB97M-V is off by a mean of 0.20 eV (9.8%), which passes the limit of 12% that was set beforehand, as do its trends."], "members": [{"member": "Hf(OMe)", "note": "The lowest form found of Hf(OMe)⁻ doesn't hold its electron in ωB97M-V."}, {"member": "HfCl(OMe)", "ωB97M-V": 0.66, "PBE0-D3(BJ)": 0.82, "r²SCAN-D4": 0.78, "B2GP-PLYP-D3(BJ)": 0.69, "CCSD(T)": 0.68}, {"member": "HfCl2(OMe)", "ωB97M-V": 0.95, "PBE0-D3(BJ)": 0.84, "r²SCAN-D4": 0.75, "B2GP-PLYP-D3(BJ)": 0.95, "CCSD(T)": 1.07}, {"member": "HfCl3(OMe)", "ωB97M-V": 0.62, "PBE0-D3(BJ)": 0.6, "r²SCAN-D4": 0.62, "B2GP-PLYP-D3(BJ)": 0.53, "CCSD(T)": 0.6}], "agreement": {"margin": 0.05, "all methods": {"on_each_member's_sign": {"agree": 3, "disagree": 0}, "on_each_pair's_order": {"agree": 1, "disagree": 0, "too_close_to_tell": 2}}, "PBE0-D3(BJ) against ωB97M-V": {"on_each_member's_sign": {"agree": 3, "disagree": 0}, "on_each_pair's_order": {"agree": 1, "disagree": 0, "too_close_to_tell": 2}, "mean_difference": 0.01, "mean_absolute_difference_as_percent_of_the_mean_size": 13.0, "mean_absolute_difference_in_changes_between_members_as_percent_of_their_mean_size": 81.8}, "r²SCAN-D4 against ωB97M-V": {"on_each_member's_sign": {"agree": 3, "disagree": 0}, "on_each_pair's_order": {"agree": 1, "disagree": 0, "too_close_to_tell": 2}, "mean_difference": -0.0267, "mean_absolute_difference_as_percent_of_the_mean_size": 14.3, "mean_absolute_difference_in_changes_between_members_as_percent_of_their_mean_size": 97.0}, "B2GP-PLYP-D3(BJ) against ωB97M-V": {"on_each_member's_sign": {"agree": 3, "disagree": 0}, "on_each_pair's_order": {"agree": 2, "disagree": 0, "too_close_to_tell": 1}, "mean_difference": -0.02, "mean_absolute_difference_as_percent_of_the_mean_size": 5.4, "mean_absolute_difference_in_changes_between_members_as_percent_of_their_mean_size": 36.4}, "CCSD(T) against ωB97M-V": {"on_each_member's_sign": {"agree": 3, "disagree": 0}, "on_each_pair's_order": {"agree": 2, "disagree": 0, "too_close_to_tell": 1}, "mean_difference": 0.04, "mean_absolute_difference_as_percent_of_the_mean_size": 7.2, "mean_absolute_difference_in_changes_between_members_as_percent_of_their_mean_size": 42.4}}}, {"quantity": "the peak of the total cross section for ionisation by electrons, in Å²", "methods_and_checks": ["The binary-encounter-Bethe (BEB) model, on PySCF's Hartree–Fock orbitals with its threshold moved to DFT's ionisation energy, or on G₀W₀'s levels from ωB97X-D3(BJ). Both have core potentials beyond Ne. On 1 measured peak cross section of a transition metal's compound, BEB on Hartree–Fock's levels is off by 0.30 Å² (2.0%), but that is too few to judge."], "members": [{"member": "Hf(OMe)", "BEB on Hartree–Fock's levels": 10.9, "BEB on G₀W₀'s levels": 11.8}, {"member": "HfCl(OMe)", "BEB on Hartree–Fock's levels": 12.2, "BEB on G₀W₀'s levels": 13.7}, {"member": "HfCl2(OMe)", "BEB on Hartree–Fock's levels": 14.3, "BEB on G₀W₀'s levels": 16.2}, {"member": "HfCl3(OMe)", "BEB on Hartree–Fock's levels": 16.6, "BEB on G₀W₀'s levels": 18.6}], "agreement": {"BEB on G₀W₀'s levels against BEB on Hartree–Fock's levels": {"on_each_member's_sign": {"agree": 4, "disagree": 0}, "on_each_pair's_order": {"agree": 6, "disagree": 0}, "mean_difference": 1.57, "mean_absolute_difference_as_percent_of_the_mean_size": 11.7, "mean_absolute_difference_in_changes_between_members_as_percent_of_their_mean_size": 19.3}}}, {"quantity": "the mean static electronic polarisability, in Å³", "methods_and_checks": ["ωB97M-V without its VV10 term, in PySCF, with all electrons in x2c-TZVPPall and diffuse functions. The polarisability is the electronic part alone, from the dipole in small static fields. The check that follows covers only the members that are marked as within it. On 16 measured polarisabilities (of hydrides, halides, three metallocenes and OsO4), ωB97M-V is off by a mean of 0.31 Å³ (3.6%), which passes the limit of 6% that was set beforehand, as do its trends."], "members": [{"member": "Hf(OMe)", "ωB97M-V": 16.2}, {"member": "HfCl(OMe)", "ωB97M-V": 14.4}, {"member": "HfCl2(OMe)", "ωB97M-V": 13.6}, {"member": "HfCl3(OMe)", "ωB97M-V": 14.6}]}]}